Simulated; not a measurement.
{"film": "Ru", "face": "Ru(0001)", "precursor": "Ru(Me-amd)2(CO)2", "co_reactants": ["(CH3)3CNH2"], "abbreviations": {"HMe-amd": "N,N'-dimethylacetamidine, C4H10N2", "Me-amd": "N,N'-dimethylacetamidinate, C4H9N2"}, "about": "A calculated cycle of thermal atomic layer deposition (ALD), in growth on one face of the film itself, so it says nothing of nucleation on another material. Its values are calculated, and use a measurement only where they say so. The precursor and the process may never have been tried, and volatility wasn't calculated. * marks an adsorbed species, (g) a gas and (s) a solid. Formulas show which atoms are joined, and no multiple bonds.", "caveat": "In rev-vdW-DF2's tests of this slab with Cl, CO and an adatom, a finer k-mesh than the energies' moved an energy of adsorption by up to 0.01 eV (0.5%), a wider cell (where the site was the same) by 0.01 eV (0.6%), and more held layers by 0.07 eV (3.3%), where the percentages are of those energies' mean size.", "series": ["Thermal ALD on Ru(0001) with (CH3)3CNH2, in which the metal's precursor changes", "Thermal ALD on Ru(0001) from Ru(Me-amd)2(CO)2, in which the co-reactant changes", "Thermal ALD from Ru(Me-amd)2(CO)2 and (CH3)3CNH2, in which the film or its face changes"], "conditions": "Ru(Me-amd)2(CO)2 at 10 Pa for 2 s, then (CH3)3CNH2 at 100 Pa for 10 s, each followed by 5 s in vacuum.", "method": {"slab": "The slab was cut from the crystal at rev-vdW-DF2's lattice (a = 2.711, c = 4.276 Å), and is 6.4 Å thick, with its lowest 50% of atoms held.", "dft": "Plane-wave PAW DFT in our DFT code. Each adsorbed fragment and each step was calculated alone on a slab about 11 to 14 Å wide. Learned potentials proposed poses and paths, and rev-vdW-DF2 gave the structures and the adsorbates' harmonic vibrations. r²SCAN+rVV10, optB88-vdW and RPBE are single points on those. optB88-vdW is close kin to rev-vdW-DF2, so their agreement shows little. RPBE has no dispersion, and can leave a molecule unbound on those structures, which acts as a false barrier to its landing, so its kinetics means little for bulky precursors.", "network": "The steps were listed by rule: the loss of each ligand, the scissions of small fragments, chosen transfers of H and of ligands, and the ways to volatile products. A step outside that list may be faster. A metal complex or silane that any of our cycles doses is taken only in the pose in which it lands, even where a step makes it on the face. Some have a form that is lower by 0.2 to about 2 eV, so such a step can be far too slow. A larger ligand breaks down only by the one or two routes that a rough search with the learned potential PET-MAD found easiest, and takes H in one order. That choice matters: for one Ru precursor, adding other cycles' carbon fragments cut the growth 7 to 600 times, and the precursor's own deposition thousands of times.", "rates": "Harmonic transition-state theory, on the adsorbates' own modes less a saddle's lowest, with those under 50 cm⁻¹ raised to that, and ideal gases with their full entropy. There's no tunnelling, and equivalent paths count once. Diffusion and a molecule's landing in its adsorbed state are assumed to have no barrier. An atom joins or leaves a solid, with no barrier, as a bare adatom. On a flat face a lone one usually lies well above the solid, so the last ligand may leave more easily at a real step or island. A metal atom can also do so with one of the face's O, as at a kink, and in a further run with one halogen. Either can give etching, which may or may not be real. Where DFT's layers of a compound film's own elements, or of Al or Zn, gather into islands, atoms also pass straight between those and the solids, which can speed etching as well as growth, though a step's values are a lone adatom's. Other atoms first have to leave theirs.", "simulation": "Our own mean-field rate equations, with 15 sites a nm² and nothing fitted to measurements, ran from the clean face for up to 100 cycles. Residues can go on building up for thousands, so even a growth that isn't marked as still changing may later fall, or stop. By-products never return, one with a metal, Si or B but no C or H leaves no faster than its vapour pressure in that functional allows (where it isn't also a reactant, and the calculated solids and 100 Pa of O2 can make it up; RPBE's is often many powers of ten above the others', and can give false etching), and the face keeps its structure. In a cycle, residues stay on top and block the face, and a solid that their chemical potentials favour is only noted. The precursor was also run by itself, on the steps that all its cycles on this face share, and once more with its metal's carbides, nitrides, oxides and phosphides free to grow and one atomic layer of the film within reach. Any carbon of its own can also become graphite, with no barrier, in a third such run, and in no other. In those three its own O, and its N except on a nitride, are crowded as its other fragments are. No other solid has a surface of its own, so the model can miss the growth of an oxide that ends a real window. The cycles ended sooner only where they repeated exactly, or were very slow to integrate. Any others are marked as still changing if their deposit varied by over 5% plus 0.005 atoms a nm² in the last 30, unless they swing. A swing's mean can depend on the time steps. Bare foreign adatoms that are under 1e-20 a site name no solid, unless the face also holds islands of them, or bare carbon chains.", "crowding": "A fragment's binding weakens as in DFT's layers of it, or of one with the same two or more atoms other than H, and steeply beyond the densest, which a small cell can make too sharp for a large ligand. Any other, and NH3, is raised by the layer's spreading pressure times its van der Waals footprint, and if it's volatile by at most its binding. Any attraction in DFT's layers is left out, unless single atoms gather into islands. A gas with a calculated vapour pressure counts as volatile above 1e-4 Pa, a sharp switch that can itself start or stop the growth. Only this cycle's own layers lend their curves, so another cycle on this face may crowd the same fragment differently. A molecule that may lie on top of the layer takes almost no room, so one that evaporates slowly can pile up past a layer. A metal complex's saddle is raised as its reactants are, and any other by the mean of its two sides. There are no hydrogen bonds between unlike species, so NH3 and H2O are hindered too much. In 5678 of our rev-vdW-DF2 calculations of a fragment or a saddle in a layer of another, made after this rule was chosen, the mean rise was 0.52 eV, and 0.80 eV by this rule, whose mean error was 0.50 eV (77% of the rises' mean size). 40% of those layers were of O, CO, Cl or F, and 75% on pure metals. A full layer can jam, since a step's products need their whole size in it, which can give a false lack of growth. Growth can be very sensitive to those sizes: making one residue 7% smaller cut one cycle's a hundredfold, and giving fragments that differ only in H their own sizes, in place of one, moved some onsets by over 200 K, in several functionals alike. The model also assumes that H crowds only H, that bare metal atoms crowd only each other, that a co-reactant's own O, N, halogen, Si, B, Al or Zn species crowd only each other (but for O beside a halide or oxide precursor), and that all the rest crowd each other. In DFT's layers those groups do crowd each other. The assumption stands in for a real layer's defects and for reactions on top of it, so the groups' amounts can add up to more than a real face holds. One further run has a single group. Where a layer was calculated in two cells, and its lone fragment binds more strongly in the wider one than in the narrower, that gain counts as part of the crowding here, also for the fragments that take its curve, and so isn't in the printed steps."}, "checks_against_measurements": ["This model missed our pass mark against published processes (70% of each outcome right, and temperatures within 50 K, better than guessing their median and 75% in order). So did an earlier version, whose cases guided its changes. It ran at its own doses, on flat faces, and is fitted to no case, but wasn't built blind to any. Growth counted, self-limited or not, at any temperature that the paper tried, unless one foreign solid stayed favoured. The figures are rev-vdW-DF2's. Its new cases are too few for a pass. Of 6 processes that grew the metal, it grew it in 3, but all of those are just old cases with one more dose. In 6 that grew an oxide or a nitride, it grew no metal, but nothing else either. For 7 precursors, its temperatures of decomposition were a mean 219 K from the published ones (42% of the absolute temperature; +162 K with its sign), or 120 K (23%; +40 K) if their carbon can become graphite, against 85 K for guessing their median. Many of the published ones are only upper bounds, and one is disputed. On the old cases, which are no test of the changes, it grew the metal in 19 of the 24 that did (RPBE in 4, and rev-vdW-DF2 in 2 if every adsorbate crowds every other), and wrongly in 3 of the 11 that didn't. It was off by 78 K (16%; +58 K) in 18 lowest reported temperatures of growth, against 47 K for guessing, and by 267 K (50%; +255 K) in 8 of decomposition, or 126 K (24%; +37 K) with graphite, against 86 K. Temperatures outside 50 to 650 °C count as those ends, and without graphite 9 of the 15 precursors didn't decompose below 650 °C. Most of the processes that grew the metal burn the ligands of Ru, Rh or Ir, and none confirms the model's growth from a chloride, or of a silicide or an aluminide.", "Against the tabulated enthalpies of 26 whole reactions of 12 precursors (halides, carbonyls and RuO₄), for each molecule of precursor, the mean absolute error was 1.57 eV (47% of the mean size) in rev-vdW-DF2, 1.59 (47%) in r²SCAN+rVV10, 1.94 (57%) in optB88-vdW and 1.76 (52%) in RPBE. Every one was too far uphill in every method, so the methods' spread doesn't show this error. VASP repeated three of them in all but RPBE, and was a further 0.05 to 0.36 eV uphill (2% to 13% of the error). In rev-vdW-DF2, 93 differences between them of over 0.3 eV (5.1 on average) were 15% off, and 95% had the right sign. So rev-vdW-DF2 missed our pass mark (0.5 eV and 15%). For 3 that burn two precursors' ligands, the mean absolute error was 5.53 eV (8.9% of the mean size) in rev-vdW-DF2, 4.46 (7.1%) in r²SCAN+rVV10, 5.67 (9.1%) in optB88-vdW and 4.88 (7.8%) in RPBE. So rev-vdW-DF2 missed our pass mark (the same).", "Against 15 barriers of small molecules on Ru, Rh, Ir and NiAl, derived from measurements (three are those of functionals that match molecular beams, one of them RPBE), the mean absolute error was 0.41 eV (46% of the mean size) in rev-vdW-DF2, 0.50 (55%) in r²SCAN+rVV10, 0.35 (39%) in optB88-vdW and 0.16 (18%) in RPBE. On average rev-vdW-DF2 put the 7 from the gas 0.56 eV (77%) too low, the 5 splittings on the surface 0.29 eV (31%) too low and the 3 recombinations 0.28 eV (22%) too high. In rev-vdW-DF2, 29 differences between them of over 0.2 eV (0.87 on average) were 58% off, and 86% had the right sign. So rev-vdW-DF2 missed our pass mark (0.2 eV and 25%, with differences under 50% off and 85% right in sign). RPBE met it. Trends between faces are barely tested. No measured case had a halogen, a precursor or a large ligand, or was on Mo or a silicide.", "Against 9 binding energies of H, O and small molecules on Ru, Rh and Ir, derived from measurements, the mean absolute error was 0.33 eV (29% of the mean size) in rev-vdW-DF2, 0.49 (43%) in r²SCAN+rVV10, 0.33 (29%) in optB88-vdW and 0.29 (25%) in RPBE. In rev-vdW-DF2, all of them were too strong. RPBE's error is mostly that of NH₃ and two alkanes, which it binds too weakly or not at all. In rev-vdW-DF2, 7 differences between them of over 0.2 eV (0.61 on average) were 25% off, and 100% had the right sign. So rev-vdW-DF2 missed our pass mark (0.2 eV and 25%, with differences under 50% off and 85% right in sign). Trends between faces are barely tested. No measured case had a halogen, a precursor or a large ligand, or was on Mo or a compound."], "this_network": {"fragments": 104, "steps": {"with a saddle": 159, "with no saddle on their lowest proposed path": 3, "with an estimated top": 1}, "layers": 17}, "how_steps_are_given": "Each functional's list is the reaction energy and the barrier (electronic, in eV), and log10 of the rate constant per second at 200, 300 and 400 °C. All are for the bare face, and count from reactants that lie apart, so crowding changes them. A rate is the constant times each reactant's coverage, and a landing's is for one site at its dose's pressure. The bonds and the prefactor are rev-vdW-DF2's, and the prefactor goes with the electronic barrier at 300 °C. The lists of fastest steps rank only scissions, chosen transfers and desorption, and not additions or most other reverse steps, which may be faster.", "cycle": {"simulation": "rev-vdW-DF2's at 400 °C", "outcome": "no growth of Ru, with solid C favoured", "route": "A closed route for one unit of film, which doesn't run at any useful rate. It's pieced together from the commonest steps in any of that simulation's cycles, with a preference for taking up a co-reactant and for ordinary by-products.", "net": {"reaction": "Ru(Me-amd)2(CO)2(g) + 2/5 (CH3)3CNH2(g) → Ru(s) + 16/5 CH3NHCHCH2(g) + 2 CO(g) + 3/5 N2(g)", "electronic energy, and free energy at 200, 300 and 400 °C with each gas at 1 bar, in eV": {"rev-vdW-DF2": [3.86, 0.43, -0.23, -0.88], "r²SCAN+rVV10": [4.21, 0.78, 0.12, -0.53], "optB88-vdW": [3.89, 0.46, -0.19, -0.85], "RPBE": [2.72, -0.71, -1.37, -2.02]}, "agreement": "The functionals disagree on the sign at 300 °C, where they differ by up to 1.49 eV, or 312% of its mean size.", "by_other_methods": {"about": "Enthalpy at 298 K, partly from measurement. The gases and the solid's free atoms are in each method, in Gaussians, with rev-vdW-DF2's vibrations. The atoms condense by their elements' measured enthalpies of sublimation (CRC Handbook, 2000), and a compound forms from its elements in rev-vdW-DF2. It has no spin–orbit coupling, whose lowering of a heavy atom would put deposition further downhill. No rate or simulation uses it. Against the tabulated enthalpies of 12 reductions of gaseous halides and oxides by H₂, the mean absolute error was 0.46 eV (20% of the mean size) in ωB97M-V, 0.55 (23%) in ωB97M(2) and 0.35 (15%) in CCSD(T). So ωB97M-V missed our pass mark (0.5 eV and 15%). On the 26 reactions by which the slabs' methods were checked, the mean absolute error was 0.72 eV (21% of the mean size) in ωB97M-V, 0.85 (25%) in ωB97M(2) and 0.32 (9.4%) in CCSD(T). On the 3 that burn ligands, the mean absolute error was 1.68 eV (2.7% of the mean size) in ωB97M-V, 1.68 (2.7%) in ωB97M(2) and 0.32 (2.1%) in CCSD(T) (on the 1 that gave a value). No scored case had Rh or Ir.", "enthalpy_at_25_°C_eV": {"CCSD(T)": 2.84, "ωB97M-V": 2.31, "ωB97M(2)": 3.17}}}, "doses": [{"dose": "Ru(Me-amd)2(CO)2", "sum": "Ru(Me-amd)2(CO)2(g) + 2/5 CH3C(C)C* + 16/5 CHC* → Ru(s) + 16/5 CH3NHCHCH2(g) + 2 CO(g) + 16/5 C2* + 4/5 N*", "steps": [{"step": "Ru(Me-amd)2(CO)2(g) → Ru(Me-amd)2(CO)2*", "rev-vdW-DF2": [-4.72, 0.0, 3.6, 3.6, 3.6], "r²SCAN+rVV10": [-5.53, 0.0, 3.6, 3.6, 3.6], "optB88-vdW": [-4.61, 0.0, 3.6, 3.6, 3.6], "RPBE": [-0.78, 0.0, 0.0, -1.4, -2.3]}, {"step": "Ru(Me-amd)2(CO)2* → Ru(Me-amd)(CO)2* + Me-amd*", "note": "Its top is the highest of several saddles.", "rev-vdW-DF2": [-0.67, 0.33, 10.3, 10.9, 11.4], "r²SCAN+rVV10": [-0.61, 0.4, 9.6, 10.3, 10.9], "optB88-vdW": [-0.58, 0.22, 11.4, 11.9, 12.2], "RPBE": [-0.78, 0.0, 13.0, 13.1, 13.1], "bonds_at_the_saddle": "Ru–N 2.71 Å", "log10_prefactor": 13.8}, {"step": "Ru(Me-amd)(CO)2* → Ru(Me-amd)(CO)* + CO*", "rev-vdW-DF2": [0.04, 0.51, 7.8, 8.8, 9.5], "r²SCAN+rVV10": [0.01, 0.49, 8.0, 9.0, 9.6], "optB88-vdW": [-0.08, 0.45, 8.4, 9.3, 9.9], "RPBE": [-0.53, 0.31, 9.9, 10.5, 10.9], "bonds_at_the_saddle": "Ru–O 2.88 Å", "log10_prefactor": 13.2}, {"step": "Ru(Me-amd)(CO)* → Ru(CO)* + Me-amd*", "rev-vdW-DF2": [0.25, 0.49, 8.0, 8.9, 9.6], "r²SCAN+rVV10": [0.22, 0.5, 7.9, 8.8, 9.4], "optB88-vdW": [0.31, 0.5, 8.0, 8.9, 9.5], "RPBE": [0.23, 0.44, 8.6, 9.4, 9.9], "bonds_at_the_saddle": "Ru–N 3.60 Å", "log10_prefactor": 13.2}, {"step": "Me-amd* → CH3NC(CH3)NCH2* + H*", "times": "2", "rev-vdW-DF2": [-0.42, 0.44, 10.0, 10.6, 11.1], "r²SCAN+rVV10": [-0.42, 0.48, 9.7, 10.3, 10.8], "optB88-vdW": [-0.33, 0.54, 9.0, 9.8, 10.4], "RPBE": [-0.32, 0.51, 9.3, 10.0, 10.5], "bonds_at_the_saddle": "C–H 1.50 Å", "log10_prefactor": 14.5}, {"step": "CH3NC(CH3)NCH2* → CH3NC(CH3)NCH* + H*", "times": "2", "rev-vdW-DF2": [-0.17, 0.47, 9.4, 10.0, 10.5], "r²SCAN+rVV10": [-0.23, 0.43, 9.7, 10.3, 10.8], "optB88-vdW": [-0.07, 0.56, 8.4, 9.2, 9.8], "RPBE": [-0.11, 0.51, 8.9, 9.7, 10.2], "bonds_at_the_saddle": "C–H 1.53 Å", "log10_prefactor": 14.1}, {"step": "CH3NC(CH3)NCH* → CH3NC(CH3)NC* + H*", "times": "2", "rev-vdW-DF2": [-0.12, 0.59, 8.0, 8.8, 9.5], "r²SCAN+rVV10": [-0.23, 0.51, 8.7, 9.5, 10.0], "optB88-vdW": [-0.08, 0.63, 7.4, 8.4, 9.1], "RPBE": [-0.24, 0.55, 8.4, 9.2, 9.7], "bonds_at_the_saddle": "C–H 1.45 Å", "log10_prefactor": 14.0}, {"step": "CH3NC(CH3)NC* → CH2NC(CH3)NC* + H*", "times": "2", "rev-vdW-DF2": [-0.36, 0.4, 10.1, 10.6, 10.9], "r²SCAN+rVV10": [-0.37, 0.43, 9.8, 10.3, 10.7], "optB88-vdW": [-0.26, 0.5, 9.0, 9.7, 10.2], "RPBE": [-0.19, 0.55, 8.5, 9.3, 9.8], "bonds_at_the_saddle": "C–H 1.55 Å", "log10_prefactor": 14.1}, {"step": "CH2NC(CH3)NC* → CHNC(CH3)NC* + H*", "times": "2", "rev-vdW-DF2": [-0.36, 0.27, 11.5, 11.8, 12.0], "r²SCAN+rVV10": [-0.37, 0.27, 11.5, 11.8, 12.0], "optB88-vdW": [-0.26, 0.36, 10.5, 10.9, 11.3], "RPBE": [-0.25, 0.36, 10.5, 11.0, 11.3], "bonds_at_the_saddle": "C–H 1.59 Å", "log10_prefactor": 14.1}, {"step": "CHNC(CH3)NC* → CNC(CH3)NC* + H*", "times": "2", "rev-vdW-DF2": [-0.25, 0.38, 10.2, 10.7, 11.0], "r²SCAN+rVV10": [-0.33, 0.17, 12.4, 12.5, 12.6], "optB88-vdW": [-0.22, 0.47, 9.2, 9.8, 10.3], "RPBE": [-0.37, 0.57, 8.1, 8.9, 9.6], "bonds_at_the_saddle": "C–H 1.50 Å", "log10_prefactor": 14.0}, {"step": "CNC(CH3)NC* → CNC(CH2)NC* + H*", "times": "2", "rev-vdW-DF2": [0.04, 0.83, 4.1, 5.4, 6.3], "r²SCAN+rVV10": [-0.16, 0.68, 5.8, 6.7, 7.5], "optB88-vdW": [0.24, 1.04, 2.0, 3.6, 4.8], "RPBE": [0.69, 1.44, -2.3, 0.1, 1.8], "bonds_at_the_saddle": "C–H 1.53 Å", "log10_prefactor": 12.7}, {"step": "CNC(CH2)NC* → CH2CNC* + CN*", "times": "2", "rev-vdW-DF2": [0.17, 1.08, 2.7, 4.6, 6.0], "r²SCAN+rVV10": [0.11, 1.14, 2.1, 4.1, 5.6], "optB88-vdW": [0.14, 1.07, 2.8, 4.7, 6.1], "RPBE": [0.07, 1.06, 2.9, 4.8, 6.2], "bonds_at_the_saddle": "N–C 2.01 Å", "log10_prefactor": 14.1}, {"step": "CH3C(C)C* → CH3CC* + C*", "times": "2/5", "rev-vdW-DF2": [-0.26, 0.82, 5.0, 6.5, 7.6], "r²SCAN+rVV10": [-0.4, 0.82, 5.1, 6.6, 7.6], "optB88-vdW": [-0.23, 0.82, 5.0, 6.5, 7.6], "RPBE": [-0.21, 0.84, 4.9, 6.4, 7.5], "bonds_at_the_saddle": "C–C 2.05 Å", "log10_prefactor": 13.8}, {"step": "CH3CC* → CH3C* + C*", "times": "2/5", "rev-vdW-DF2": [-0.33, 0.95, 3.1, 4.8, 6.0], "r²SCAN+rVV10": [-0.43, 0.98, 2.9, 4.6, 5.9], "optB88-vdW": [-0.35, 0.95, 3.2, 4.9, 6.1], "RPBE": [-0.28, 0.96, 3.0, 4.7, 5.9], "bonds_at_the_saddle": "C–C 2.07 Å", "log10_prefactor": 13.2}, {"step": "Ru(CO)* → Ru* + CO*", "rev-vdW-DF2": [-0.19, 0.27, 10.0, 10.5, 10.9], "r²SCAN+rVV10": [-0.21, 0.27, 9.9, 10.5, 10.8], "optB88-vdW": [-0.22, 0.26, 10.1, 10.5, 10.9], "RPBE": [-0.22, 0.31, 9.6, 10.2, 10.6], "bonds_at_the_saddle": "Ru–C 2.84 Å", "log10_prefactor": 12.9}, {"step": "CH3C* → CH2C* + H*", "times": "2/5", "rev-vdW-DF2": [-0.1, 0.47, 8.3, 8.9, 9.4], "r²SCAN+rVV10": [-0.18, 0.42, 8.8, 9.3, 9.8], "optB88-vdW": [-0.01, 0.56, 7.3, 8.1, 8.7], "RPBE": [0.08, 0.64, 6.5, 7.5, 8.2], "bonds_at_the_saddle": "C–H 1.61 Å", "log10_prefactor": 13.1}, {"step": "CO* → CO(g)", "times": "2", "rev-vdW-DF2": [2.03, 2.03, -5.3, -1.7, 0.8], "r²SCAN+rVV10": [2.22, 2.22, -7.3, -3.4, -0.6], "optB88-vdW": [1.99, 1.99, -4.8, -1.3, 1.1], "RPBE": [1.65, 1.65, -1.2, 1.7, 3.7], "log10_prefactor": 16.2}, {"step": "Ru* → Ru(s)", "reaction_energy_eV": {"rev-vdW-DF2": -1.34, "r²SCAN+rVV10": -1.37, "optB88-vdW": -1.26, "RPBE": -1.24}}, {"step": "CH2C* + CN* → CH2CNC*", "times": "6/5", "rev-vdW-DF2": [0.73, 1.18, 0.0, 2.2, 3.8], "r²SCAN+rVV10": [0.88, 1.34, -1.6, 0.8, 2.6], "optB88-vdW": [0.78, 1.22, -0.3, 1.9, 3.5], "RPBE": [0.82, 1.25, -0.7, 1.6, 3.2], "bonds_at_the_saddle": "N–C 1.83 Å", "log10_prefactor": 12.6}, {"step": "CH2CNC* + H* → CH2CNHC*", "times": "16/5", "rev-vdW-DF2": [-0.04, 1.19, 0.6, 2.8, 4.3], "r²SCAN+rVV10": [-0.01, 1.29, -0.6, 1.8, 3.5], "optB88-vdW": [-0.05, 1.22, 0.2, 2.5, 4.0], "RPBE": [-0.02, 1.23, 0.2, 2.4, 4.0], "bonds_at_the_saddle": "N–H 1.48 Å", "log10_prefactor": 13.2}, {"step": "CH2CNHC* + H* → CH2CNHCH*", "times": "16/5", "rev-vdW-DF2": [0.26, 0.72, 5.4, 6.8, 7.7], "r²SCAN+rVV10": [0.33, 0.76, 5.0, 6.5, 7.5], "optB88-vdW": [0.18, 0.72, 5.4, 6.8, 7.7], "RPBE": [0.18, 0.71, 5.5, 6.8, 7.8], "bonds_at_the_saddle": "C–H 1.46 Å", "log10_prefactor": 13.1}, {"step": "CH2CNHCH* + H* → CH2CNHCH2*", "times": "16/5", "rev-vdW-DF2": [0.12, 0.62, 6.6, 7.8, 8.6], "r²SCAN+rVV10": [0.2, 0.63, 6.5, 7.7, 8.5], "optB88-vdW": [0.02, 0.63, 6.4, 7.6, 8.5], "RPBE": [0.04, 0.63, 6.4, 7.6, 8.5], "bonds_at_the_saddle": "C–H 1.54 Å", "log10_prefactor": 13.2}, {"step": "CH2CNHCH2* + H* → CH3NHCCH2*", "times": "16/5", "rev-vdW-DF2": [0.2, 0.89, 3.6, 5.3, 6.5], "r²SCAN+rVV10": [0.25, 0.93, 3.2, 5.0, 6.2], "optB88-vdW": [0.12, 0.91, 3.4, 5.1, 6.3], "RPBE": [0.01, 0.87, 3.8, 5.5, 6.6], "bonds_at_the_saddle": "C–H 1.48 Å", "log10_prefactor": 13.1}, {"step": "CH3NHCCH2* + H* → CH3NHCHCH2*", "times": "16/5", "rev-vdW-DF2": [0.31, 0.65, 6.1, 7.3, 8.2], "r²SCAN+rVV10": [0.36, 0.69, 5.6, 6.9, 7.9], "optB88-vdW": [0.28, 0.64, 6.1, 7.3, 8.2], "RPBE": [0.28, 0.63, 6.2, 7.4, 8.3], "bonds_at_the_saddle": "C–H 1.52 Å", "log10_prefactor": 13.0}, {"step": "CH3NHCHCH2* → CH3NHCHCH2(g)", "times": "16/5", "rev-vdW-DF2": [2.11, 2.11, -3.5, 0.3, 3.0], "r²SCAN+rVV10": [2.43, 2.43, -6.9, -2.5, 0.6], "optB88-vdW": [1.97, 1.97, -2.1, 1.5, 4.0], "RPBE": [0.72, 0.72, 11.3, 12.5, 13.1], "log10_prefactor": 18.8}, {"step": "CHC* → C2* + H*", "times": "16/5", "rev-vdW-DF2": [0.48, 1.31, 0.7, 2.9, 4.5], "r²SCAN+rVV10": [0.42, 1.31, 0.7, 2.9, 4.5], "optB88-vdW": [0.52, 1.35, 0.3, 2.6, 4.2], "RPBE": [0.55, 1.37, 0.0, 2.4, 4.0], "bonds_at_the_saddle": "C–H 1.60 Å", "log10_prefactor": 14.4}, {"step": "CN* + H* → HCN*", "times": "4/5", "rev-vdW-DF2": [0.1, 0.85, 4.3, 5.9, 7.0], "r²SCAN+rVV10": [0.2, 0.9, 3.7, 5.4, 6.6], "optB88-vdW": [0.11, 0.86, 4.2, 5.8, 6.9], "RPBE": [0.16, 0.84, 4.4, 6.0, 7.1], "bonds_at_the_saddle": "C–H 1.47 Å", "log10_prefactor": 13.4}, {"step": "HCN* → CH* + N*", "times": "4/5", "rev-vdW-DF2": [-1.1, 0.64, 6.6, 7.7, 8.5], "r²SCAN+rVV10": [-1.22, 0.68, 6.1, 7.3, 8.2], "optB88-vdW": [-1.12, 0.64, 6.6, 7.7, 8.5], "RPBE": [-1.07, 0.64, 6.6, 7.7, 8.5], "bonds_at_the_saddle": "C–N 1.88 Å", "log10_prefactor": 13.3}, {"step": "CH* + C* → CHC*", "times": "4/5", "rev-vdW-DF2": [0.3, 1.35, -1.4, 1.1, 2.9], "r²SCAN+rVV10": [0.41, 1.48, -2.8, 0.0, 1.9], "optB88-vdW": [0.32, 1.36, -1.5, 1.1, 2.8], "RPBE": [0.26, 1.31, -0.9, 1.5, 3.2], "bonds_at_the_saddle": "C–C 2.12 Å", "log10_prefactor": 13.0}, {"step": "CHC* + H* → CH2C*", "times": "4/5", "rev-vdW-DF2": [0.1, 0.9, 3.8, 5.4, 6.6], "r²SCAN+rVV10": [0.18, 0.94, 3.3, 5.1, 6.3], "optB88-vdW": [-0.03, 0.91, 3.7, 5.4, 6.6], "RPBE": [-0.05, 0.89, 3.9, 5.6, 6.8], "bonds_at_the_saddle": "C–H 1.48 Å", "log10_prefactor": 13.4}]}, {"dose": "(CH3)3CNH2", "sum": "2/5 (CH3)3CNH2(g) + 16/5 C2* + 4/5 N* → 2/5 CH3C(C)C* + 3/5 N2(g) + 16/5 CHC*", "steps": [{"step": "(CH3)3CNH2(g) → (CH3)3CNH2*", "times": "2/5", "rev-vdW-DF2": [-1.44, 0.0, 5.0, 4.9, 4.9], "r²SCAN+rVV10": [-1.65, 0.0, 5.0, 4.9, 4.9], "optB88-vdW": [-1.48, 0.0, 5.0, 4.9, 4.9], "RPBE": [-0.3, 0.0, 3.5, 3.1, 2.9]}, {"step": "(CH3)3CNH2* → CH3C(CH2)(CH3)NH2* + H*", "times": "2/5", "rev-vdW-DF2": [-0.31, 0.57, 7.8, 8.6, 9.2], "r²SCAN+rVV10": [-0.42, 0.56, 7.9, 8.7, 9.3], "optB88-vdW": [-0.15, 0.69, 6.5, 7.5, 8.3], "RPBE": [0.06, 0.85, 4.8, 6.2, 7.1], "bonds_at_the_saddle": "C–H 1.55 Å", "log10_prefactor": 13.6}, {"step": "CH3C(CH2)(CH3)NH2* → CH3C(CH)(CH3)NH2* + H*", "times": "2/5", "rev-vdW-DF2": [-0.33, 0.34, 10.5, 11.0, 11.4], "r²SCAN+rVV10": [-0.37, 0.36, 10.3, 10.9, 11.2], "optB88-vdW": [-0.25, 0.38, 10.1, 10.7, 11.1], "RPBE": [-0.23, 0.39, 10.0, 10.6, 11.0], "bonds_at_the_saddle": "C–H 1.64 Å", "log10_prefactor": 14.0}, {"step": "CH3C(CH)(CH3)NH2* → CH3C(C)(CH3)NH2* + H*", "times": "2/5", "rev-vdW-DF2": [-0.56, 0.24, 11.4, 11.7, 11.9], "r²SCAN+rVV10": [-0.64, 0.22, 11.5, 11.8, 12.0], "optB88-vdW": [-0.51, 0.27, 11.0, 11.4, 11.7], "RPBE": [-0.52, 0.29, 10.8, 11.2, 11.5], "bonds_at_the_saddle": "C–H 1.58 Å", "log10_prefactor": 13.7}, {"step": "CH3C(C)(CH3)NH2* → CH3C(C)CH3* + NH2*", "times": "2/5", "rev-vdW-DF2": [-0.39, 0.97, 4.0, 5.7, 6.8], "r²SCAN+rVV10": [-0.44, 1.0, 3.6, 5.4, 6.6], "optB88-vdW": [-0.38, 0.95, 4.1, 5.8, 7.0], "RPBE": [-0.31, 1.05, 3.1, 4.9, 6.2], "bonds_at_the_saddle": "C–N 2.08 Å", "log10_prefactor": 14.2}, {"step": "CH3C(C)CH3* → CH3C(C)CH2* + H*", "times": "2/5", "rev-vdW-DF2": [-0.27, 0.71, 6.5, 7.6, 8.3], "r²SCAN+rVV10": [-0.39, 0.73, 6.3, 7.4, 8.2], "optB88-vdW": [-0.12, 0.83, 5.3, 6.5, 7.5], "RPBE": [-0.04, 0.87, 4.8, 6.2, 7.2], "bonds_at_the_saddle": "C–H 1.57 Å", "log10_prefactor": 13.8}, {"step": "CH3C(C)CH2* → CH3C(C)CH* + H*", "times": "2/5", "rev-vdW-DF2": [-0.24, 0.34, 10.6, 11.1, 11.4], "r²SCAN+rVV10": [-0.27, 0.34, 10.6, 11.0, 11.4], "optB88-vdW": [-0.2, 0.38, 10.1, 10.7, 11.1], "RPBE": [-0.22, 0.36, 10.4, 10.9, 11.2], "bonds_at_the_saddle": "C–H 1.59 Å", "log10_prefactor": 14.0}, {"step": "CH3C(C)CH* → CH3C(C)C* + H*", "times": "2/5", "rev-vdW-DF2": [0.07, 0.63, 7.6, 8.6, 9.3], "r²SCAN+rVV10": [0.05, 0.65, 7.5, 8.5, 9.2], "optB88-vdW": [0.16, 0.71, 6.8, 7.9, 8.7], "RPBE": [0.14, 0.7, 6.9, 8.0, 8.7], "bonds_at_the_saddle": "C–H 1.66 Å", "log10_prefactor": 14.2}, {"step": "NH2* → NH* + H*", "times": "2/5", "rev-vdW-DF2": [-0.68, 0.69, 7.2, 8.2, 9.0], "r²SCAN+rVV10": [-0.77, 0.69, 7.2, 8.2, 9.0], "optB88-vdW": [-0.62, 0.75, 6.6, 7.7, 8.5], "RPBE": [-0.55, 0.79, 6.1, 7.3, 8.2], "bonds_at_the_saddle": "N–H 1.36 Å", "log10_prefactor": 14.3}, {"step": "NH* → H* + N*", "times": "2/5", "rev-vdW-DF2": [-0.18, 1.07, 3.3, 5.1, 6.3], "r²SCAN+rVV10": [-0.25, 1.1, 3.0, 4.8, 6.1], "optB88-vdW": [-0.13, 1.12, 2.9, 4.7, 6.0], "RPBE": [-0.15, 1.09, 3.2, 5.0, 6.2], "bonds_at_the_saddle": "N–H 1.44 Å", "log10_prefactor": 14.5}, {"step": "C2* + H* → CHC*", "times": "16/5", "rev-vdW-DF2": [-0.48, 0.82, 4.7, 6.3, 7.4], "r²SCAN+rVV10": [-0.42, 0.89, 4.1, 5.7, 6.9], "optB88-vdW": [-0.52, 0.83, 4.7, 6.3, 7.3], "RPBE": [-0.55, 0.82, 4.8, 6.3, 7.4], "bonds_at_the_saddle": "C–H 1.60 Å", "log10_prefactor": 13.5}, {"step": "2 N* → N2*", "times": "3/5", "rev-vdW-DF2": [1.69, 3.12, -19.0, -13.3, -9.2], "r²SCAN+rVV10": [1.9, 3.36, -21.5, -15.3, -11.0], "optB88-vdW": [1.57, 3.12, -19.1, -13.3, -9.2], "RPBE": [1.19, 3.02, -18.0, -12.4, -8.5], "bonds_at_the_saddle": "N–N 1.67 Å", "log10_prefactor": 14.2}, {"step": "N2* → N2(g)", "times": "3/5", "rev-vdW-DF2": [0.74, 0.74, 8.0, 9.2, 10.1], "r²SCAN+rVV10": [0.84, 0.84, 7.0, 8.4, 9.3], "optB88-vdW": [0.73, 0.73, 8.1, 9.3, 10.2], "RPBE": [0.31, 0.31, 12.6, 13.0, 13.1], "log10_prefactor": 15.8}]}]}, "competing_reactions": {"fastest_steps_of_each_reactant_and_ligand": {"Ru(Me-amd)2(CO)2*": [{"step": "Ru(Me-amd)2(CO)2* → Ru(Me-amd)(CO)2* + Me-amd*", "values": "as above"}, {"step": "Ru(Me-amd)2(CO)2* → Ru(Me-amd)2(CO)* + CO*", "rev-vdW-DF2": [-0.34, 0.25, 10.2, 10.6, 10.9], "r²SCAN+rVV10": [-0.25, 0.33, 9.3, 9.9, 10.3], "optB88-vdW": [-0.28, 0.25, 10.2, 10.6, 10.9], "RPBE": [-0.29, 0.36, 9.1, 9.7, 10.1], "bonds_at_the_saddle": "Ru–C 2.19 Å", "log10_prefactor": 12.8}, {"step": "Ru(Me-amd)2(CO)2* → Ru(CH3NC(CH3)NCH2)(Me-amd)(CO)2* + H*", "rev-vdW-DF2": [-0.48, 0.41, 9.9, 10.5, 10.9], "r²SCAN+rVV10": [-0.49, 0.45, 9.4, 10.1, 10.6], "optB88-vdW": [-0.4, 0.49, 9.0, 9.7, 10.3], "RPBE": [-0.42, 0.46, 9.3, 10.0, 10.5], "bonds_at_the_saddle": "C–H 1.45 Å", "log10_prefactor": 14.1}, {"step": "Ru(Me-amd)2(CO)2* → Ru(Me-amd)2(CO)2(g)", "rev-vdW-DF2": [4.72, 4.72, -25.3, -16.6, -10.4], "r²SCAN+rVV10": [5.53, 5.53, -33.9, -23.7, -16.5], "optB88-vdW": [4.61, 4.61, -24.2, -15.6, -9.6], "RPBE": [0.78, 0.78, 13.0, 13.1, 13.1], "log10_prefactor": 24.9}], "(CH3)3CNH2*": [{"step": "(CH3)3CNH2* → CH3C(CH2)(CH3)NH2* + H*", "values": "as above"}, {"step": "(CH3)3CNH2* → (CH3)3CNH2(g)", "rev-vdW-DF2": [1.44, 1.44, 2.4, 4.9, 6.7], "r²SCAN+rVV10": [1.65, 1.65, 0.2, 3.1, 5.1], "optB88-vdW": [1.48, 1.48, 1.9, 4.5, 6.3], "RPBE": [0.3, 0.3, 13.0, 13.1, 13.1], "log10_prefactor": 17.6}], "Me-amd*": [{"step": "Me-amd* → CH3NC(CH3)NCH2* + H*", "values": "as above"}], "CO*": [{"step": "CO* → CO(g)", "values": "as above"}, {"step": "CO* → C* + O*", "rev-vdW-DF2": [-0.25, 2.03, -8.7, -5.1, -2.5], "r²SCAN+rVV10": [-0.44, 2.07, -9.1, -5.4, -2.8], "optB88-vdW": [-0.18, 2.13, -9.8, -5.9, -3.2], "RPBE": [0.21, 2.42, -12.9, -8.5, -5.4], "bonds_at_the_saddle": "C–O 1.77 Å", "log10_prefactor": 12.8}]}, "the_precursor_alone": {"about": "One dose and purge of the precursor on the clean face at 400 °C, in rev-vdW-DF2's simulation.", "gases_given_off_less_taken_up_per_nm2": {"H2(g)": 21, "HCN(g)": 12, "CO(g)": 6.1, "Ru(Me-amd)2(CO)2(g)": -3.0, "C2H2(g)": 0.016}, "left_on_each_nm2": {"C2*": 5.8, "C*": 0.15, "CHC*": 0.15, "CH*": 0.098}, "one_of_its_routes": "Ru(Me-amd)2(CO)2(g) → Ru(s) + 4 HCN(g) + 2 CO(g) + 7 H2(g) + 2 C2*", "steps": [{"step": "Ru(Me-amd)2(CO)2(g) → Ru(Me-amd)2(CO)2*", "values": "as above"}, {"step": "Ru(Me-amd)2(CO)2* → Ru(Me-amd)(CO)2* + Me-amd*", "values": "as above"}, {"step": "Ru(Me-amd)(CO)2* → Ru(Me-amd)(CO)* + CO*", "values": "as above"}, {"step": "Ru(Me-amd)(CO)* → Ru(CO)* + Me-amd*", "values": "as above"}, {"step": "Me-amd* → CH3NC(CH3)NCH2* + H*", "times": "2", "values": "as above"}, {"step": "CH3NC(CH3)NCH2* → CH3NC(CH3)NCH* + H*", "times": "2", "values": "as above"}, {"step": "CH3NC(CH3)NCH* → CH3NC(CH3)NC* + H*", "times": "2", "values": "as above"}, {"step": "CH3NC(CH3)NC* → CH2NC(CH3)NC* + H*", "times": "2", "values": "as above"}, {"step": "CH2NC(CH3)NC* → CHNC(CH3)NC* + H*", "times": "2", "values": "as above"}, {"step": "CHNC(CH3)NC* → CNC(CH3)NC* + H*", "times": "2", "values": "as above"}, {"step": "CNC(CH3)NC* → CNC(CH2)NC* + H*", "times": "2", "values": "as above"}, {"step": "CNC(CH2)NC* → CH2CNC* + CN*", "times": "2", "values": "as above"}, {"step": "CH2CNC* → CH2C* + CN*", "times": "2", "rev-vdW-DF2": [-0.73, 0.45, 9.0, 9.8, 10.4], "r²SCAN+rVV10": [-0.88, 0.46, 8.9, 9.7, 10.3], "optB88-vdW": [-0.78, 0.44, 9.1, 9.9, 10.4], "RPBE": [-0.82, 0.43, 9.2, 10.0, 10.5], "bonds_at_the_saddle": "N–C 1.83 Å", "log10_prefactor": 13.8}, {"step": "Ru(CO)* → Ru* + CO*", "values": "as above"}, {"step": "CH2C* → CHC* + H*", "times": "2", "rev-vdW-DF2": [-0.1, 0.81, 6.2, 7.5, 8.4], "r²SCAN+rVV10": [-0.18, 0.77, 6.6, 7.8, 8.7], "optB88-vdW": [0.03, 0.94, 4.8, 6.3, 7.4], "RPBE": [0.05, 0.93, 4.9, 6.4, 7.4], "bonds_at_the_saddle": "C–H 1.48 Å", "log10_prefactor": 14.6}, {"step": "CHC* → C2* + H*", "times": "2", "values": "as above"}, {"step": "CN* + H* → HCN*", "times": "4", "values": "as above"}, {"step": "HCN* → HCN(g)", "times": "4", "rev-vdW-DF2": [2.05, 2.05, -4.6, -0.9, 1.7], "r²SCAN+rVV10": [2.3, 2.3, -7.3, -3.1, -0.2], "optB88-vdW": [1.86, 1.86, -2.7, 0.7, 3.1], "RPBE": [1.21, 1.21, 4.3, 6.4, 8.0], "log10_prefactor": 17.1}, {"step": "CO* → CO(g)", "times": "2", "values": "as above"}, {"step": "2 H* → H2*, with no saddle by assumption", "times": "7", "note": "Many starts of H2* fell apart as they relaxed on the learned potential PET-MAD, so the simulation lets it split and rejoin with no saddle, beside any path that has one. DFT didn't test that.", "reaction_energy_eV": {"rev-vdW-DF2": 0.71, "r²SCAN+rVV10": 0.77, "optB88-vdW": 0.67, "RPBE": 0.66}}, {"step": "H2* → H2(g)", "times": "7", "rev-vdW-DF2": [0.52, 0.52, 9.1, 9.9, 10.5], "r²SCAN+rVV10": [0.69, 0.69, 7.3, 8.5, 9.3], "optB88-vdW": [0.44, 0.44, 9.9, 10.6, 11.1], "RPBE": [0.28, 0.28, 11.6, 12.0, 12.3], "log10_prefactor": 14.5}, {"step": "Ru* → Ru(s)", "values": "as above"}]}, "by_thermodynamics": {"about": "Each reactant's most favourable overall reaction by itself or with the film, whatever its rate, among the calculated solids and this network's gases, by rev-vdW-DF2's free energy at 300 °C.", "Ru(Me-amd)2(CO)2": {"reaction": "Ru(Me-amd)2(CO)2(g) → Ru(s) + 9/2 C(s) + CO2(g) + 2 N2(g) + 9/2 CH4(g)", "electronic energy, and free energy at 200, 300 and 400 °C with each gas at 1 bar, in eV": {"rev-vdW-DF2": [-3.36, -7.7, -8.5, -9.28], "r²SCAN+rVV10": [-3.4, -7.74, -8.54, -9.33], "optB88-vdW": [-3.38, -7.72, -8.52, -9.3], "RPBE": [-4.24, -8.58, -9.38, -10.17]}, "agreement": "The functionals agree on the sign at 300 °C, where they differ by up to 0.88 eV, or 10% of its mean size."}, "(CH3)3CNH2": {"reaction": "(CH3)3CNH2(g) → 5/4 C(s) + 1/2 N2(g) + 11/4 CH4(g)", "electronic energy, and free energy at 200, 300 and 400 °C with each gas at 1 bar, in eV": {"rev-vdW-DF2": [-0.53, -2.19, -2.48, -2.77], "r²SCAN+rVV10": [-0.49, -2.15, -2.44, -2.73], "optB88-vdW": [-0.62, -2.29, -2.58, -2.87], "RPBE": [-0.92, -2.58, -2.88, -3.17]}, "agreement": "The functionals agree on the sign at 300 °C, where they differ by up to 0.44 eV, or 17% of its mean size."}}, "decomposition_in_the_gas": {"method": "Single points in Gaussian bases in our DFT code, on PBE0-D3(BJ) structures, for the single steps that a search with the learned potential OrbMol-v2 found likeliest. Saddles have transition-state theory's rates, and bonds that break without one a ceiling, from rejoining at every collision. The rates are for 10 Pa of the vapour in 100 Pa of N2, and are forward ones alone, so less is lost where the products rejoin. Surfaces, chains and routes of several steps aren't counted, and can be far faster. Against 5 measured rates of silanes' and aluminium alkyls' eliminations at high pressure, the rates were off by a mean factor of 18.1 in ωB97M-V, 19.8 in PBE0-D3(BJ) and 86.0 in r²SCAN-D4. As free-energy barriers, in ωB97M-V, 8 differences between them of over 0.2 eV (0.68 on average) were 29% off, and 100% had the right sign. So ωB97M-V missed our pass mark (tenfold, with differences under 50% off and 85% right in sign). No transition metal's rate was checked, nor the slowing at low pressure. These rates aren't in the simulation.", "Ru(Me-amd)2(CO)2": {"fastest_at_400_°C": "Ru(Me-amd)2(CO)2 → Ru(Me-amd)2(CO) + CO", "log10 of a ceiling on the calculated channels' forward rate per second at 200, 300 and 400 °C": {"ωB97M-V": [0.5, 3.6, 5.7], "PBE0-D3(BJ)": [-1.7, 1.6, 4.0], "r²SCAN-D4": [-1.7, 2.1, 3.8], "ωB97M(2)": [-1.5, 2.0, 4.4], "CCSD(T)": [-0.5, 2.7, 5.0]}}, "(CH3)3CNH2": {"fastest_at_400_°C": "(CH3)3CNH2 → CH3C(CH3)NH2 + CH3", "log10 of a ceiling on the calculated channels' forward rate per second at 200, 300 and 400 °C": {"ωB97M-V": [-17.9, -11.6, -7.0], "PBE0-D3(BJ)": [-16.1, -9.9, -5.6], "r²SCAN-D4": [-13.8, -7.9, -3.9], "ωB97M(2)": [-18.6, -12.3, -7.6], "CCSD(T)": [-18.3, -11.8, -7.1]}}}}, "simulated_growth": {"about": "Simulated every 25 °C. Growth is the metal's atoms a nm² in the last cycle, and counts from 0.15. It's unlimited, as in chemical vapour deposition, if it's over 30 or if a dose of the precursor by itself still deposits over a quarter as much after 200 to 1,900 s of it, on the shared steps, which lack any traps or routes that this cycle's add. That deposit may then still be changing, by tenfold or more. What one reactant deposits otherwise is named at about that share, and etching is a net loss of the metal. Such rates assume an endless supply of gas. Self-limited growth needn't be saturated, since the cycle may clear the residues that stop a reactant by itself. A window is where growth is self-limited, the metal's share of the deposit is within 9 at.% of the film's, the precursor doesn't go on depositing with its residues, and no foreign solid is named. One is named only if it's favoured at the end of every dose (in unlimited growth, of the precursor's), among the elements and the incomplete set of compounds, nearly all binary, that were calculated. The face also has to hold over one atom a nm² of each of its foreign elements, even if only in whole ligands, so a solid may be favoured within a window too. Of several, the one that gains most for each of its atoms is named, though another may be more stable. All four functionals put every checked deposition from a halide, a carbonyl or RuO4 too far uphill, by about half of its enthalpy's mean size, so a lack of growth, or etching, may be false even where they agree.", "doubt": "As the precursor lands, a ligand already lets go of much of its hold on the metal, so its binding includes that, and its first barriers aren't those of the whole molecule. Whether a search finds such a form is partly chance, and can make similar precursors' binding differ by over 2 eV. The precursor's carbon has no sink in the model's main runs, so any that stays shuts the face, and limits the growth by assumption. A lack of deposition by the precursor alone, or a window's upper end, is therefore no sign that it's stable. In the other limit, if its carbon can also become graphite with no barrier, which may be too easy, the precursor alone first goes on depositing at 175 °C in rev-vdW-DF2. Only bare C atoms and chains become graphite, so any other fragments can jam the face, and delay that by over 100 K.", "rev-vdW-DF2": {"outcomes": {"50 to 650 °C": "no growth of Ru, with solid C favoured"}, "°C": [100, 150, 200, 250, 300, 350, 400], "Ru in a cycle": [0, 0.0052, 0, 0, 0, 0, 0], "Ru from the precursor alone, with no sink for its carbon": [0, 0.017, 0, 0, 0, 0, 0], "Ru from the precursor alone, if its residues can form solids, and its carbon graphite, with no barrier": [0, 0.079, 0.54, 6.2, 36, 13, 52], "C left in broken ligands by its first dose": [12, 14, 12, 13, 13, 12, 12], "at_400_°C_where_the_cycles_give_no_growth": {"left_on_each_nm2": {"C2*": 6.2, "N*": 1.7, "C*": 0.074}, "most_limiting_step": "C2H2* → C2H2(g), in the dose and purge of (CH3)3CNH2. Its barrier on the bare face is 3.22 eV. Made ten times faster both ways, it raises the growth a few cycles later from 2.1e-05 to 7.7e-05, the most of 2 tried that pile up no residue. Over the last 20 of 200 more cycles the mean growth is 0.00048 with that haste, and 1.3e-06 without."}}, "r²SCAN+rVV10": {"outcomes": {"50 to 650 °C": "no growth of Ru, with solid C favoured"}, "°C": [100, 150, 200, 250, 300, 350, 400], "Ru in a cycle": [0, 0, 0, 0, 0, 0, 0], "Ru from the precursor alone, with no sink for its carbon": [0, 0, 0.011, 0, 0, 0, 0], "Ru from the precursor alone, if its residues can form solids, and its carbon graphite, with no barrier": [0, 0, 0.25, 0.6, 3.6, 13, 56], "C left in broken ligands by its first dose": [12, 12, 15, 12, 13, 13, 12], "at_400_°C_where_the_cycles_give_no_growth": {"left_on_each_nm2": {"C2*": 6.3, "N*": 3.0, "CHC*": 0.053}, "most_limiting_step": "None was confirmed. Making CH* + N* → HCN* ten times faster both ways raises the growth a few cycles later from 4.6e-05 to 0.00035, the most of 2 tried that pile up no residue, but that gain fades. Over the last 20 of 200 more cycles the mean growth is 1.2e-05 with that haste, and 3.9e-06 without. No other step was followed so long."}}, "optB88-vdW": {"outcomes": {"50 to 650 °C": "no growth of Ru, with solid C favoured"}, "°C": [100, 150, 200, 250, 300, 350, 400], "Ru in a cycle": [0, 0, 0, 0, 0, 0, 0], "Ru from the precursor alone, with no sink for its carbon": [0, 0.0065, 0, 0, 0, 0, 0], "Ru from the precursor alone, if its residues can form solids, and its carbon graphite, with no barrier": [0, 0.017, 0.71, 3.5, 60, 620, 3600], "C left in broken ligands by its first dose": [12, 15, 9.5, 13, 12, 12, 12], "at_400_°C_where_the_cycles_give_no_growth": {"left_on_each_nm2": {"C2*": 6.1, "N*": 1.7, "C*": 0.11}, "most_limiting_step": "Ru(Me-amd)2(CO)2* → Ru(CH3NC(CH3)NCH2)(Me-amd)(CO)2* + H*, in the dose and purge of Ru(Me-amd)2(CO)2. Its barrier on the bare face is 0.49 eV. Made ten times faster both ways, it raises the growth a few cycles later from 0.00015 to 0.0014, the most of 2 tried that pile up no residue. Over the last 20 of 200 more cycles the mean growth is 0.00092 with that haste, and 9.8e-05 without."}}, "RPBE": {"outcomes": {"50 °C": "no growth of Ru", "75 to 650 °C": "no growth of Ru, with solid C favoured"}, "°C": [100, 150, 200, 250, 300, 350, 400], "Ru in a cycle": [0, 0, 0, 0, 0, 0, 0], "Ru from the precursor alone, with no sink for its carbon": [0, 0, 0, 0, 0, 0, 0], "Ru from the precursor alone, if its residues can form solids, and its carbon graphite, with no barrier": [0, 0, 0, 0, 0, 0, 0], "C left in broken ligands by its first dose": [3.2, 3.2, 2.6, 2.3, 1.2, 0.72, 0.45], "at_400_°C_where_the_cycles_give_no_growth": {"left_on_each_nm2": {"C*": 3.0, "N*": 0.91}, "most_limiting_step": "The face is still slowly filling with C and N, of which the doses remove less than they bring."}}, "rev-vdW-DF2, if every adsorbate crowds every other": {"50 to 650 °C": "no growth of Ru, with solid C favoured"}}, "one_simulated_cycle": {"about": "Cycle 100 of rev-vdW-DF2's simulation at 400 °C, on each nm². Only the largest amounts are given.", "doses": [{"dose": "Ru(Me-amd)2(CO)2", "gases_given_off_less_taken_up": {}, "left_after_its_purge": {"C2*": 6.2, "N*": 1.7, "C*": 0.075}}, {"dose": "(CH3)3CNH2", "gases_given_off_less_taken_up": {"H2(g)": 0.0071}, "left_after_its_purge": {"C2*": 6.2, "N*": 1.7, "C*": 0.074}}]}, "simulated_window_up_to_400_°C": {"rev-vdW-DF2": "none", "r²SCAN+rVV10": "none", "optB88-vdW": "none", "RPBE": "none", "agreement": "No functional has one.", "rev-vdW-DF2, if every adsorbate crowds every other": "none"}}